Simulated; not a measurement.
{"formula": "SrCN2", "space_group": "Pnma", "property": "band gap", "method": {"name": "HSE06, without phonons or spin–orbit coupling, but for the values that name the coupling", "program": "dft"}, "notes": ["Coordinates of k are in the reciprocal axes of the conventional cell."], "values": {"band_gap_eV": 4.84, "gap_type": "indirect", "valence_top_at": "zone-boundary point k = (0, 0, 0.5)", "conduction_bottom_at": "Γ", "least_direct_gap_eV": 5.47, "least_direct_gap_at": "Γ", "band_gap_with_spin_orbit_eV": 4.84}, "structure": {"cell": {"a": 12.448, "b": 3.966, "c": 5.401}, "sites": [["Sr", "4c", 0.1308, 0.25, 0.1131], ["C", "4c", 0.377, 0.25, 0.1143], ["N", "4c", 0.3274, 0.25, 0.9168], ["N", "4c", 0.4234, 0.25, 0.3151]], "relaxed_in": "r²SCAN", "starting_structure": "a calculated one from the Materials Project"}, "ground_state": {"method": "r²SCAN", "program": "dft", "energy_above_hull_meV_per_atom": 0, "band_gap_eV": 4.01, "magnetic_order": "none"}, "notes_on_the_results": {"notes": ["Spin–orbit coupling doesn't change the gap in r²SCAN on this structure, and so is taken not to change HSE06's."], "on_the_method": {"known_error": "In our tests on crystals other than halides to which it gave 4 to 6 eV, HSE06 missed 14 measured band gaps by 0.4 eV on average, nearly always too narrow, and 28 edges of absorption by as much, either way."}}, "run_times": {"this_property": ["HSE06 single point with band energies (16 atoms, 30 k-points, bands at 4 k-points): 15 s on 16 vCPUs (AMD EPYC).", "r²SCAN+SOC single point with band energies (16 atoms, 40 k-points, with a search for the band edges over many further k-points): 10 s on 16 vCPUs (AMD EPYC).", "Together these used 6.7 vCPU-minutes.", "Of these, the runs added for a study of the band edges with spin–orbit coupling (methods run: r²SCAN+SOC) used 2.7 vCPU-minutes.", "A calculation may also rest on runs that weren't added for it."]}}